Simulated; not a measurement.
{"formula": "Sr2MgRhO6", "space_group": "I4/m", "property": "band gap", "method": {"name": "HSE06, without phonons or spin–orbit coupling", "program": "dft", "known_error": "In our one test on a magnet of a 4d or 5d metal HSE06's gap was about 2 eV wider than the measured one, and in 44 magnetic insulators of 3d metals it missed by 0.7 eV on average."}, "notes": ["Whether the gap is direct is judged in the zone of the magnetic cell, which is twice as large as the crystal's primitive cell and folds its bands.", "The remaining notes are on the crystal's structure and ground state.", "r²SCAN can choose the wrong magnetic order, or give one to a crystal that really has none."], "caution": "Some of these results are doubtful; see the notes after them.", "structure": {"cell": {"a": 5.534, "c": 7.922}, "sites": [["Sr", "4d", 0, 0.5, 0.25], ["Mg", "2a", 0, 0, 0], ["Rh", "2b", 0, 0, 0.5], ["O", "4e", 0, 0, 0.2576], ["O", "8h", 0.2241, 0.2914, 0]], "relaxed_in": "r²SCAN", "starting_structure": "a calculated one from the Alexandria database"}, "values": {"band_gap_eV": 1.01, "gap_type": "direct", "least_direct_gap_eV": 1.01}, "ground_state": {"method": "r²SCAN", "program": "dft", "energy_above_hull_meV_per_atom": 0, "band_gap_eV": 0.29, "magnetic_order": "antiferromagnetic"}, "notes_on_the_results": {"notes": ["HSE06 can hold up moments and open a false gap in a compound of a 4d or 5d metal that is really a metal, as many ruthenates and molybdates are.", "The remaining notes are on the crystal's structure and ground state.", "The crystal's relaxation began in space group P2_1/c with 20 atoms in the primitive cell, and ended within 0.03 Å of the higher symmetry of space group I4/m.", "The ground state leaves out spin–orbit coupling, which is strong on Rh, and can change or remove the moments, and with them the order and any gap."]}, "run_times": {"this_property": ["HSE06 single point with band energies (20 atoms, 32 k-points, bands at 3 k-points, spin-polarised): 41 s on 16 vCPUs (AMD EPYC)."]}}